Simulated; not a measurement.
{"formula": "La2O2S", "space_group": "P-3m1", "property": "the gap and the moments in HISS, a hybrid with two range separations", "method": {"name": "a middle-range hybrid, starting from the crystal as relaxed in r²SCAN", "program": "dft", "run_in": "HISS", "in_general": "HISS has exact exchange only at middle range (Lucero et al., 2012). Spin–orbit coupling and zero-point motion are left out. Allowing for those, in our tests it usually beat HSE06 in main-group semiconductors above 1.5 eV (tetrahedral ones mostly within 0.3), copper and silver halides, and wide-gap ionic crystals, though there it stays too narrow. Narrower gaps were too wide, and transition-metal oxides' by up to 3 eV. The DFT code gives the levels and the moments, and our own scripts find the band edges among them.", "caveats": ["The authors of HISS fitted its three parameters partly to the band gaps of a small set of solids, and this crystal may have been among them."]}, "notes": ["The DFT code calculated the crystal as relaxed in r²SCAN, with no atom moved, in HISS, which has exact exchange only at middle range, on PBE: at most 36%, where two electrons are 0.8 Å apart, and none where they meet or are far apart."], "values": {"band_gap_by_HISS_in_eV": 4.54, "excess_of_the_least_direct_gap_over_the_band_gap_by_HISS_in_eV": 0.35}, "structure": {"cell": {"a": 4.059, "c": 6.963}, "sites": [["La", "2d", "1/3", "2/3", 0.2807], ["O", "2d", "1/3", "2/3", 0.6277], ["S", "1a", 0, 0, 0]], "relaxed_in": "r²SCAN", "starting_structure": "a measured one from the Crystallography Open Database"}, "notes_on_the_results": {"notes": ["Band gap (HISS): 4.54 eV, indirect, from A to K. The least direct gap is 4.89 eV, at Γ. r²SCAN's own gap is 3.38 eV, and its least direct gap is 3.57 eV."]}, "run_times": {"this_calculation": ["HISS single point with band energies (5 atoms, 75 k-points, bands at 5 k-points): 33 s on 16 vCPUs (AMD EPYC)."]}}